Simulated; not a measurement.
{"formula": "Ba2IrAuC", "space_group": "P4/mmm", "property": "relaxed structure and formation energy", "method": {"name": "r²SCAN", "program": "our DFT code", "known_error": "On alloys and other crystals with few anions or none in our tests, it missed measured formation enthalpies by 0.05 eV per atom and volumes by 1.5% on average. Its competing phases and elements may have used any of our builds. Put on one zero, their energies agreed within 0.13 meV per atom in nine of ten, but about one magnetic run in fifty ended in another state."}, "notes": ["A learned potential took the relaxation's first steps, and DFT finished it. No distortion of lower symmetry was looked for, except any that an order of spins or orbitals brings, so the crystal may be unstable against one.", "The values with spin–orbit coupling rest on a further run, with no atom moved. All the others leave it out. In our tests on six compounds, our DFT code and VASP differed by 0.01 eV per atom on average in the coupling's effect on the formation energy.", "The hull is built from a list of measured and predicted phases of these elements, in the same method. Most of those were relaxed by a learned potential and then loosely by DFT, which in a few left the potential's cell as it was.", "In our tests the cohesive energies of 22 transition metals missed by 0.4 eV per atom on average, and a compound carries its elements' errors in proportion.", "The states at the Fermi level are averaged over about 0.1 eV.", "Our list of phases has no other structure of this formula, so none was compared."], "values": {"formation_energy_eV_per_atom": -0.428, "energy_above_hull_meV_per_atom": 42, "cohesive_energy_eV_per_atom": 4.87, "band_gap_eV": 0.0, "states_at_fermi_level_per_eV_per_atom": 0.48, "unenhanced_sommerfeld_coefficient_mJ_per_K2_per_mol_of_atoms": 1.13, "density_g_per_cm3": 8.54, "volume_Å3_per_atom": 26.27, "magnetic_order": "none", "formation_energy_with_spin_orbit_eV_per_atom": -0.411, "band_gap_with_spin_orbit_eV": 0.0, "states_at_fermi_level_with_spin_orbit_per_eV_per_atom": 0.44, "dimensions_of_bonding": 3, "is_polar": false, "nearest_neighbours_Å": {"Ir–C": 1.93, "Ba–C": 2.92, "Ba–Au": 3.5}, "neighbours": {"Ba": "2 C at 2.92 Å (180° apart), 4 Ir at 3.50 Å and 4 Au at 3.50 Å", "Ir": "2 C at 1.93 Å (180° apart) and 8 Ba at 3.50 Å", "Au": "8 Ba at 3.50 Å", "C": "2 Ir at 1.93 Å (180° apart) and 4 Ba at 2.92 Å [CIr₂Ba₄ octahedron]"}, "shortest_distances_of_other_pairs_Å": {"Ba–Ba": 3.86, "Ir–Ir": 3.86, "Au–Au": 3.86}, "lowest_mixture_of_other_formulas": [{"formula": "BaAu", "space_group": "Pnma", "share_of_atoms": 0.4, "formation_energy_eV_per_atom": -0.789, "structure_is_from": "the Materials Project"}, {"formula": "BaC6", "space_group": "P6_3/mmc", "share_of_atoms": 0.233, "formation_energy_eV_per_atom": -0.142, "structure_is_from": "the Materials Project"}, {"formula": "Ba8Ir7", "space_group": "P-6m2", "share_of_atoms": 0.222, "formation_energy_eV_per_atom": -0.312, "structure_is_from": "our own calculations"}, {"formula": "BaIr2", "space_group": "P4_332", "share_of_atoms": 0.144, "formation_energy_eV_per_atom": -0.362, "structure_is_by_analogy": true}], "energy_above_that_mixture_meV_per_atom": 42}, "structure": {"cell": {"a": 5.837, "c": 3.856}, "sites": [["Ba", "2e", 0, 0.5, 0.5], ["Ir", "1a", 0, 0, 0], ["Au", "1c", 0.5, 0.5, 0], ["C", "1b", 0, 0, 0.5]], "relaxed_in": "r²SCAN", "before_relaxation": {"source": "a calculated one from the Alexandria database", "space_group": "P4/mmm", "cell": {"a": 5.896, "c": 3.888}, "sites": [["Ba", "2e", 0, 0.5, 0.5], ["Ir", "1a", 0, 0, 0], ["Au", "1c", 0.5, 0.5, 0], ["C", "1b", 0, 0, 0.5]]}}, "notes_on_the_results": {"notes": ["The formation energy is relative to bcc Ba, fcc Ir, fcc Au and graphite.", "No lower state came from starting with parallel spins."]}, "run_times": {"relaxation_and_ground_state": ["The learned potential PET-MAD, first guess at the structure, which DFT may not use (5 atoms): 10 s on 4 vCPUs (Intel Xeon).", "Our DFT code, r²SCAN single point, 5 runs (5 atoms): from 11 s (250 k-points, light settings) to 21 s (648 k-points) on 4 vCPUs (Intel Xeon), summing to 73 s.", "Our DFT code, r²SCAN relaxation (5 atoms, 300 k-points, 4 steps): 19 s on 4 vCPUs (Intel Xeon).", "Our DFT code, r²SCAN single point with band energies (5 atoms, 320 k-points, bands at 165 k-points): 16 s on 4 vCPUs (Intel Xeon).", "Our DFT code, r²SCAN single point with density of states (5 atoms, 200 k-points, 1,600-point k-mesh for the density of states): 14 s on 4 vCPUs (Intel Xeon).", "Our DFT code, r²SCAN+SOC single point with density of states (5 atoms, 200 k-points, 1,600-point k-mesh for the density of states): 22 s on 16 vCPUs (Intel Xeon).", "Together these used 15 vCPU-minutes."]}}